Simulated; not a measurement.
{"formula": "YHf2N3", "space_group": "P-3m1", "property": "optical response and colour of a metal", "method": {"name": "r²SCAN", "program": "dft", "known_error": "In our tests on 21 metals, its reflectance near 633 nm missed the measured one by 4 percentage points in the median, but by 19 to 28 in copper, TiN and AuAl₂, and in an earlier test by 38 in VN."}, "notes": ["The spectrum is that of independent particles, without local fields or spin–orbit coupling. The free electrons' damping isn't calculated, but taken as 0.1 eV. The transitions between bands are smeared by 0.1 eV, and their lifetimes, which would smooth peaks and dips, are left out.", "A reflectance is a flat surface's at normal incidence, and the colour is that of its mirror reflection in daylight. They and ε are means over polarisations. The film is free-standing and has that mean ε, and the sunlight is AM1.5G. The sphere is far smaller than the wavelength, and a value for a range is a mean over photon energy. The dip is the lowest clear local minimum from 390 to 750 nm, and its place is only rough.", "The lowest plasmon is taken as the first energy at which ε₁ rises through zero with an ε₂ under 2, or under 5 if that zero is sharp. The strongest peak of energy loss can lie far higher."], "values": {"unscreened_plasma_energy_of_free_electrons_eV": 6.83, "polarisation_of_plasmon_and_onset": "none, as they are those of the mean ε", "lowest_plasmon_eV": 2.85, "interband_onset_eV": null, "width_of_clear_window_above_plasmon_eV": 0.24, "reflectance_percent": {"450 nm": 49, "550 nm": 87, "633 nm": 92, "650 nm": 92}, "permittivity_at_633_nm": {"ε1": -9.2, "ε2": 1.3}, "dip_in_reflectance": {"wavelength_nm": 420, "reflectance_percent": 2}, "interband_ε2": {"0.5 eV": 58, "0.75 eV": 13, "1 eV": 4.9, "1.25 eV": 2.5, "1.5 eV": 1.4, "2 eV": 0.69, "3 eV": 0.52, "5 eV": 3.9}, "plasmonic_quality_−ε1/ε2_at_633_nm": 6.9, "colour_CIELAB": {"L*": 94, "a*": -10, "b*": 34, "C*": 35}, "sunlight_absorbed_by_an_opaque_piece_percent": 17, "daylight_through_a_10_nm_film_percent": 79, "width_of_hyperbolic_range_eV": 0.0, "absorption_of_a_small_sphere_in_water_um2_per_um3": {"400 to 700 nm": 59, "700 to 1350 nm": 1.3}, "mean_interband_ε2_from_800_to_2500_nm": 11}, "structure": {"cell": {"a": 3.262, "c": 8.09}, "sites": [["Y", "1a", 0, 0, 0], ["Hf", "2d", "1/3", "2/3", 0.3379], ["N", "1b", 0, 0, 0.5], ["N", "2d", "1/3", "2/3", 0.8121]], "relaxed_in": "r²SCAN", "starting_structure": "a calculated one from the Open Quantum Materials Database"}, "ground_state": {"method": "r²SCAN", "program": "dft", "energy_above_hull_meV_per_atom": 16, "magnetic_order": "none"}, "notes_on_the_results": {"notes": ["With the transitions between bands, the lowest plasmon lies at 2.85 eV, where the mean ε₁ rises through zero and ε₂, with the free electrons' part, is 0.59. By axis, the lowest plasmons are: 2.84 eV across c and 2.88 eV along c.", "The mean ε₂ of the transitions between bands is already over 1 at 0.3 eV, the lowest energy that is looked at, so no onset is given. But it falls under 1 higher up. Counting only energies below 5 eV, it stays there longest from 1.71 eV, and that stretch ends at 3.09 eV. It stays under 1 from the plasmon up to 3.09 eV, which is a clear window of 0.24 eV.", "Between 0.5 and 5 eV, a small sphere of it in water absorbs with its most prominent peak at 2.43 eV, where its cross-section for each volume is 316 μm² per μm³ and ε is −3.5 + 0.67i. The sphere's plasmon needs ε₁ near −3.5 and a small ε₂."]}, "run_times": {"this_property": ["r²SCAN single point with independent-particle optics (6 atoms, 882 k-points, 40 empty bands): 9.6 min on 4 vCPUs (AMD EPYC)."]}}